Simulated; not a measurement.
{"formula": "PbSeO3", "space_group": "P2_1/m", "property": "refractive index and optical absorption", "method": {"name": "r²SCAN by independent particles, moved to HSE06's gap, without excitons, local fields, phonons or spin–orbit coupling", "program": "dft", "known_error": "In our tests on 54 crystals with direct gaps over 1.2 eV, it missed the refractive index measured below the gap by 3% on average, while Abbe numbers were about a quarter too high, and absorption near the edge was often only half the measured."}, "notes": ["Local fields would lower the index and the absorption most for light polarised perpendicular to its layers. In our tests on four layered semiconductors, that index less the one within the layers was 0.2 to 0.6 too high, so a large birefringence may be half the real one, and a small one many times too small or of the wrong sign. If p, d or f levels of Pb form a band edge, spin–orbit coupling mixes them, which can shrink the spread between polarisations.", "The onsets share the error of HSE06's gap. In our tests on 56 compounds of Tl, Pb or Bi, HSE06 without spin–orbit coupling missed the measured gap by 0.5 eV on average, and was usually too wide.", "Coordinates of k are in the reciprocal axes of the conventional cell.", "The remaining notes are on the crystal's structure and ground state.", "The gap in r²SCAN is typically 20 to 30% too narrow, by our tests.", "With spin–orbit coupling a gap in r²SCAN is usually too narrow, so it needn't be nearer the real one than the gap without."], "caution": "Some of these results are doubtful; see the notes after them.", "structure": {"cell": {"a": 4.568, "b": 5.537, "c": 6.593, "beta": 106.62}, "sites": [["Pb", "2e", 0.1304, 0.25, 0.3019], ["Se", "2e", 0.4096, 0.25, 0.8393], ["O", "2e", 0.7917, 0.25, 0.8798], ["O", "4f", 0.2941, 0.0148, 0.6657]], "relaxed_in": "r²SCAN", "starting_structure": "a measured one from the Crystallography Open Database"}, "values": {"refractive_index_at_long_wavelengths": 2.09, "electronic_permittivity": 4.38, "refractive_index_at_589_nm": 2.15, "refractive_index_at_589_nm_by_polarisation": {"at 20° from c": 2.09, "along b": 2.15, "at 36° from a": 2.21}, "birefringence_at_long_wavelengths": 0.124, "birefringence_at_589_nm": 0.127, "abbe_number": 26, "onset_of_direct_absorption_at_1_per_μm_eV": 4.17, "onset_above_band_gap_eV": 0.04, "onset_of_direct_absorption_at_10_per_μm_eV": 4.96, "direct_absorption_at_589_nm_per_μm": 0, "efficiency_of_an_ideal_solar_cell_0.5_μm_thick_by_direct_absorption_percent": 0.0}, "measured": ["Measured: refractive index 2.14 (mineral optics).", "Measured: refractive index 2.12 (mineral optics)."], "ground_state": {"method": "r²SCAN", "program": "dft", "energy_above_hull_meV_per_atom": 0, "magnetic_order": "none"}, "notes_on_the_results": {"notes": ["Every transition is moved up by 0.67 eV, which makes the least direct gap 4.12 eV, as in HSE06. That is also its band gap.", "The transition across r²SCAN's least direct gap, at the zone-boundary point k = (0.5, 0, 0), is allowed: its Kane energy 2|p|²/m is 1.87 eV, as a mean over polarisations.", "Some polarisation reaches 1 per μm at 4.13 eV, and at 4.70 eV all of them do, a spread of 0.57 eV. The first polarisation lies at 16° from c and the last at 36° from a, 86° apart.", "Up to 11 eV, the mean ε₂, smoothed, has a peak of 7.5 at 7.7 eV.", "Spin–orbit coupling, which is left out, narrows the least direct gap by 0.29 eV, and may move the onsets by as much."]}, "run_times": {"this_property": ["HSE06 single point with band energies (10 atoms, 36 k-points, bands at 3 k-points): 11 s on 16 vCPUs (AMD EPYC).", "r²SCAN single point with independent-particle optics, 2 runs (10 atoms, 120 k-points): 16 s (1 k-point for the optics, 18 empty bands) and 2.8 min (34 empty bands) on 4 vCPUs (AMD EPYC).", "Together these used 15 vCPU-minutes."]}}